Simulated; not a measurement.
{"formula": "LaH3", "space_group": "Fm-3m", "property": "refractive index and optical absorption", "method": {"name": "r²SCAN by independent particles, moved to HSE06's gap, without excitons, local fields, phonons or spin–orbit coupling", "program": "dft", "known_error": "In our tests on 54 crystals with direct gaps over 1.2 eV, it missed the refractive index measured below the gap by 3% on average, while Abbe numbers were about a quarter too high, and absorption near the edge was often only half the measured."}, "notes": ["r²SCAN misplaces the f levels of La, so the transitions from or to them are unreliable."], "caution": "Some of these results are doubtful; see the notes after them.", "values": {"refractive_index_at_long_wavelengths": 3.04, "electronic_permittivity": 9.22, "refractive_index_at_589_nm": 3.26, "abbe_number": null, "onset_of_direct_absorption_at_1_per_μm_eV": 0.77, "onset_above_band_gap_eV": 0.51, "onset_of_direct_absorption_at_10_per_μm_eV": 1.96, "direct_absorption_at_589_nm_per_μm": 12, "efficiency_of_an_ideal_solar_cell_0.5_μm_thick_by_direct_absorption_percent": 2.6}, "structure": {"cell": {"a": 5.572}, "sites": [["La", "4a", 0, 0, 0], ["H", "4b", 0.5, 0.5, 0.5], ["H", "8c", 0.25, 0.25, 0.25]], "relaxed_in": "r²SCAN", "starting_structure": "a calculated one from the Materials Project"}, "measured": ["The measured optical gap is 1.87 eV, at an unstated temperature, by reflectance and transmittance measurements, on a film, taken here to be of the form with space group Fm-3m (Gogh et al., Physical Review B, 2001).", "A measured optical gap includes the effect of vibrations, which usually narrow it, by as much as 1 eV in the widest gaps. The exciton's binding lowers it too, and only some calculations include that. It can lie above a calculated one where the gap is indirect or forbidden, or where it is read from a Tauc plot, which depends on the kind of transition that is assumed."], "ground_state": {"method": "r²SCAN", "program": "dft", "energy_above_hull_meV_per_atom": 0, "magnetic_order": "none"}, "notes_on_the_results": {"notes": ["Every transition is moved up by 0.15 eV, which makes the least direct gap 0.43 eV, as in HSE06. The band gap in HSE06 is 0.26 eV, and without phonons nothing is absorbed between the two.", "The transition across r²SCAN's least direct gap, at Γ, is forbidden or nearly so: its Kane energy 2|p|²/m is under 0.01 eV. The first transition at that point whose mean Kane energy is 1 eV or more lies 0.95 eV higher.", "Direct absorption that is under 1 per μm, but can still matter in a thick piece, begins at the least direct gap of 0.43 eV.", "Up to 7 eV, the mean ε₂, smoothed, has peaks of 10 at 3.1 eV, 7.6 at 5.3 eV and 6.9 at 6.3 eV.", "Light of 589 nm lies above the direct gap, so the index there is the real part of a complex one, which we haven't tested and which can change fast with the wavelength. The index rises by 0.1459 from 656 to 486 nm, for an Abbe number of 15.5, which doesn't count, since the crystal absorbs at or near those wavelengths.", "Sunlight (AM1.5G) offers 69.0 mA/cm² above the band gap of 0.26 eV, of which a film 500 nm thick on a mirror, with no reflection at its front, absorbs 57.1 by direct transitions. With only the radiative loss of a perfect absorber with that gap, a film's efficiency would be 2.6%.", "Spin–orbit coupling, which is left out, narrows the band gap by 0.05 eV, but hardly changes the least direct one.", "The onsets share the error of HSE06's gap. In our tests on 27 semiconductors to which it gave under 1 eV, HSE06 missed the measured gap by 0.2 eV on average.", "The remaining notes are on the crystal's structure and ground state.", "In r²SCAN, a gap as narrow as this crystal's is often half the real one, or less."]}, "run_times": {"this_property": ["HSE06 single point with band energies, 2 runs (4 atoms, 7×7×7 k-mesh): 7 s (bands at 3 k-points) and 7 s (bands at 2 k-points) on 16 vCPUs (AMD EPYC).", "r²SCAN single point with independent-particle optics, 2 runs (4 atoms, 9×9×9 k-mesh): 3 s (1 k-point for the optics, 18 empty bands) and 7 s (24 empty bands) on 4 vCPUs (AMD EPYC).", "Together these used 4.4 vCPU-minutes."]}}